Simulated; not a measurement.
{"formula": "Na2Te2O5", "space_group": "C2/c", "property": "Bader charges", "method": {"name": "r²SCAN, with Bader's analysis of the density", "program": "our DFT code", "known_error": "In our tests on over 100 crystals, our DFT code's and VASP's mean charges of an element differed by 0.01 e in the median, and by about 0.3 e at most, in perchlorates, where our DFT code's match a calculation with all the electrons."}, "notes": ["A Bader charge is not an oxidation state: in a salt it's usually smaller, and in an alloy it also counts how the atoms share the space.", "Our own script averages the atoms' charges, and gives any maximum of the density on a bond between two like atoms of a non-metal or metalloid to those atoms.", "The values leave out spin–orbit coupling.", "The remaining notes are on the crystal's structure and ground state.", "The gap in r²SCAN is typically 20 to 30% too narrow, by our tests."], "values": {"mean_charges_e": {"Na": 0.89, "Te": 2.3, "O": -1.28}, "mean_basin_volumes_Å3": {"Na": 8.6, "Te": 19.1, "O": 16.3}}, "structure": {"cell": {"a": 23.513, "b": 4.894, "c": 9.741, "beta": 102.63}, "sites": [["Na", "8f", 0.0511, 0.0174, 0.4111], ["Na", "8f", 0.1709, 0.0068, 0.706], ["Te", "8f", 0.06, 0.4954, 0.1779], ["Te", "8f", 0.1896, 0.4114, 0.4537], ["O", "8f", 0.046, 0.47, 0.861], ["O", "8f", 0.0523, 0.1194, 0.1549], ["O", "8f", 0.1459, 0.4958, 0.248], ["O", "8f", 0.1475, 0.0989, 0.4621], ["O", "8f", 0.2469, 0.252, 0.3654]], "relaxed_in": "r²SCAN", "starting_structure": "a measured one from the Crystallography Open Database"}, "ground_state": {"method": "r²SCAN", "program": "our DFT code", "energy_above_hull_meV_per_atom": 0, "magnetic_order": "none"}, "run_times": {"this_property": ["Our DFT code, r²SCAN single point with Bader charges (36 atoms, 80 k-points): 24 s on 16 vCPUs (AMD EPYC)."]}}